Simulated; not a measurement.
{"formula": "Ca2IrPt3Ge4", "space_group": "P-4m2", "property": "Mössbauer parameters", "of": {"nucleus": "193Ir"}, "method": {"name": "r²SCAN", "program": "dft", "known_error": "These runs use's own PAW data, which differ from the ground state's."}, "notes": ["Spin–orbit coupling is left out, which can move the gradients at and beside Ir and Pt. In our tests it moved some heavy elements' by next to nothing, and Bi's in Bi₂Se₃ by over half."], "structure": {"cell": {"a": 4.168, "c": 10.562}, "sites": [["Ca", "2g", 0, 0.5, 0.2509], ["Ir", "1a", 0, 0, 0], ["Pt", "1b", 0.5, 0.5, 0], ["Pt", "2g", 0, 0.5, 0.6343], ["Ge", "1c", 0.5, 0.5, 0.5], ["Ge", "1d", 0, 0, 0.5], ["Ge", "2g", 0, 0.5, 0.8673]], "relaxed_in": "r²SCAN", "starting_structure": "a calculated one from the Alexandria database"}, "values": {"sites": {"Ir": {"isomer_shift_mm_per_s": -0.68, "quadrupole_splitting_mm_per_s": -0.26, "Vzz_1e21_V_per_m2": -1.69, "asymmetry": 0, "Vzz_axis": "along c"}}}, "ground_state": {"method": "r²SCAN", "program": "dft", "energy_above_hull_meV_per_atom": 9, "magnetic_order": "none"}, "notes_on_the_results": {"notes": ["The parameters are for atoms at rest. Velocities are for the γ ray of 73 keV. The splitting has the sign of eQVzz, for the ground level's tabulated quadrupole moment Q of +751 mb (Stone, IAEA, INDC(NDS)-0833, 2021).", "At Ir, a coarser mesh of k-points changes the quadrupole splitting by 0.06 mm/s.", "By Löwdin's projections in the DFT code, Ir's d orbitals hold 8.11 electrons, and dxy + dx²−y² − (dxz + dyz)/2 − dz² is −0.17, with z along the axis of Vzz. These counts move charge from anions to cations, so they compare only between sites with like neighbours, and to about 0.03 electron. A positive imbalance makes Vzz more positive, but uneven p orbitals, which aren't counted, often outweigh it.", "The isomer shift is against Ir metal, from the density at the nucleus by a straight line that is fitted to the measured shifts of 7 sites. So few sites make the known error itself unsure, and five of them are complex ions, which we calculated in salts of our own choice."]}, "run_times": {"this_property": ["r²SCAN single point with electric field gradients (10 atoms, 2,250 k-points): 3.9 min on 4 vCPUs (Intel Xeon).", "r²SCAN single point with electric field gradients on a coarser k-mesh as a check (10 atoms, 968 k-points): 63 s on 4 vCPUs (Intel Xeon).", "r²SCAN single point (10 atoms, 486 k-points): 38 s on 4 vCPUs (AMD EPYC).", "Together these used 22 vCPU-minutes."]}}